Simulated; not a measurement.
{"formula": "Mn2CrTe6", "space_group": "P-31m", "property": "relaxed structure and formation energy", "method": {"name": "r²SCAN+rVV10", "program": "dft", "known_error": "On layered crystals in our tests, it missed measured formation enthalpies by 0.08 eV per atom and volumes by 1.9% on average. Its competing phases and elements may have used one too. Put on one zero, their energies agreed within 0.13 meV per atom in nine of ten, but about one magnetic run in fifty ended in another state."}, "notes": ["A learned potential took the relaxation's first steps, and DFT finished it. No distortion of lower symmetry was looked for, except any that an order of spins or orbitals brings, so the crystal may be unstable against one.", "The values with spin–orbit coupling rest on a further run, with no atom moved and the spins started along c. All the others leave it out.", "The hull is built from a list of measured and predicted phases of these elements, in the same method. Most of those were relaxed by a learned potential and then loosely by DFT, which in a few left the potential's cell as it was.", "In our tests the cohesive energies of 22 transition metals missed by 0.4 eV per atom on average, and a compound carries its elements' errors in proportion.", "The states at the Fermi level are averaged over about 0.1 eV.", "Our list of phases has no other structure of this formula, so none was compared.", "r²SCAN+rVV10 can give a metal moments that are too large, or that the real one lacks, and can choose the wrong order."], "caution": "Some of these results are doubtful; see the notes after them.", "structure": {"cell": {"a": 6.803, "c": 5.932}, "sites": [["Mn", "2c", "1/3", "2/3", 0], ["Cr", "1a", 0, 0, 0], ["Te", "6k", 0.3347, 0, 0.2484]], "relaxed_in": "r²SCAN+rVV10", "before_relaxation": {"source": "a calculated one from the Alexandria database", "space_group": "P-31m", "cell": {"a": 6.691, "c": 6.195}, "sites": [["Mn", "2c", "1/3", "2/3", 0], ["Cr", "1a", 0, 0, 0], ["Te", "6k", 0.3352, 0, 0.2449]]}}, "values": {"formation_energy_eV_per_atom": -0.41, "energy_above_hull_meV_per_atom": 0, "cohesive_energy_eV_per_atom": 3.27, "band_gap_eV": 0.0, "states_at_fermi_level_per_eV_per_atom": 0.26, "unenhanced_sommerfeld_coefficient_mJ_per_K2_per_mol_of_atoms": 0.61, "density_g_per_cm3": 6.48, "volume_Å3_per_atom": 26.42, "magnetic_order": "antiferromagnetic", "kind_of_order_is_decided_in_this_method": false, "net_moment_μB_per_formula_unit": 0.0, "formation_energy_with_spin_orbit_eV_per_atom": -0.413, "band_gap_with_spin_orbit_eV": 0.0, "states_at_fermi_level_with_spin_orbit_per_eV_per_atom": 0.23, "dimensions_of_bonding": 2, "is_polar": false, "nearest_neighbours_Å": {"Mn–Te": 2.7, "Cr–Te": 2.71}, "neighbours": {"Mn": "6 Te at 2.70 Å [MnTe₆ octahedron, angles 87 to 93°]", "Cr": "6 Te at 2.71 Å [CrTe₆ octahedron, angles 87 to 93°]", "Te": "2 Mn at 2.70 Å and 1 Cr at 2.71 Å"}, "shortest_distances_of_other_pairs_Å": {"Mn–Mn": 3.93, "Mn–Cr": 3.93}, "lowest_mixture_of_other_formulas": [{"formula": "MnCrTe4", "space_group": "P2/m", "share_of_atoms": 0.667, "formation_energy_eV_per_atom": -0.407, "structure_is_from": "Alexandria"}, {"formula": "MnTe2", "space_group": "P-3m1", "share_of_atoms": 0.333, "formation_energy_eV_per_atom": -0.41, "structure_is_by_analogy": true}], "energy_above_that_mixture_meV_per_atom": -2}, "notes_on_the_results": {"notes": ["Through its 6 Te, Mn shares edges with 3 Mn and 3 Cr. Through its 6 Te, Cr shares edges with 6 Mn.", "The strongest bonds, judged by their lengths, form layers, and the shortest contact between those is Te–Te at 3.74 Å.", "The formation energy is relative to antiferromagnetic δ-Mn (lower in r²SCAN+rVV10 than its usual form), antiferromagnetic bcc Cr and trigonal Te.", "The MnTe₂ in the mixture lies 5 meV per atom below a measured form, which is in space group Pa-3 (COD 1011352).", "The relaxed crystal is itself among the listed phases, one from Alexandria.", "The magnetic order is undecided, since the lowest states are too close to rank with confidence.", "Its electrons could fill whole bands, but these overlap the next by at least 1.08 eV."]}, "run_times": {"relaxation_and_ground_state": ["The learned potential PET-OMat, first guess at the structure, which DFT may not use (9 atoms): 8 s on 4 vCPUs (Intel Xeon).", "r²SCAN+rVV10 single point (9 atoms, 4×4×4 k-mesh, spin-polarised): 15 s on 4 vCPUs (AMD EPYC).", "r²SCAN+rVV10 single point, 13 runs (spin-polarised, light settings): from 8 s (9 atoms, 288 k-points) to 46 s (36 atoms, 84 k-points) on 16 vCPUs (AMD EPYC), summing to 3.5 min.", "r²SCAN+rVV10 relaxation, 4 runs (spin-polarised): from 18 s (9 atoms, 8×8×8 k-mesh, 2 steps) to 34 s (18 atoms, 256 k-points, 5 steps) on 16 vCPUs (AMD EPYC), summing to 1.8 min.", "r²SCAN+rVV10 single point with band energies (18 atoms, 256 k-points, bands at 72 k-points, spin-polarised): 38 s on 16 vCPUs (AMD EPYC).", "r²SCAN+rVV10 single point with density of states (18 atoms, 48 k-points, 384-point k-mesh for the density of states, spin-polarised): 20 s on 16 vCPUs (AMD EPYC).", "r²SCAN+rVV10+SOC single point with density of states (18 atoms, 48 k-points, 384-point k-mesh for the density of states): 6.6 min on 16 vCPUs (AMD EPYC).", "Together these used 3.5 vCPU-hours."]}}